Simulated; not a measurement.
{"film": "amorphous In–Ga–Zn oxide (In:Ga:Zn = 1:3:6)", "defect": "one F in place of an O", "series": "F atoms in place of O in amorphous In–Ga–Zn oxide (In:Ga:Zn = 1:3:6), from site to site", "method": "Plane-wave PAW DFT in our DFT code, at the one k-point (¼, ¼, ¼) and at the film's own fixed lattice. r²SCAN found the structures, with the middle of a smooth cutoff at 330 eV in the searches and then at 540 eV. HSE06, DD-PBE0 and HISS are single points at those structures, at 510 eV. DD-PBE0 has 1/ε∞ = 0.288 of exact exchange, by the film's calculated ε∞, and HISS is a double range-separated hybrid. An even number of electrons was relaxed without spin, and then tested for a lower magnetic state in r²SCAN, but not in the hybrids. \"HSE06, relaxed\" is no single point, but has each structure converged again in HSE06. At each charge DFT relaxed starting structures about the site. Where a first round of those gave a form of the wanted sort, with an even number of electrons, a learned potential proposed more. The lowest form of that sort was taken, which needn't be the lowest in the cell. Where hops were searched, it then settled, step by step, into any lower minimum that it reaches with its charge kept, either over less than 0.2 eV or, if that minimum is no hop away, by a way no higher than its lowest hop. The film wasn't annealed about it. At +1 it's the ion F⁻ at the chosen O's site, or within 2.5 Å of it. At −1, r²SCAN searched for a form that traps two further electrons on metals, of which one lies within 4.2 Å of that site or of the ion. Where there is none, or the level (+1/−1) lies over the conduction edge, it's a shallow donor as far as this search shows, and any such trap is at most metastable. Its starts had the ion at or beside its site, so that form and level are for an ion that has had no time to diffuse away. Parting into a neutral vacancy and a distant ion is often lower, and is estimated apart, where both were calculated. That adds the vacancy's formation energy to that of the added ion that is its cell's lowest in r²SCAN, with no interaction or barrier. Charge 0 wasn't searched, since all three traps of one electron that we tested gave it to the band in a larger cell. A formation energy has the Fermi level at the same method's conduction edge, counts F from ½F₂ and O from ½O₂ at rest, and has Kumagai and Oba's correction for a charge's images. A level (q/q′) is the Fermi level at which those charges' lowest forms tie. Unless they say otherwise, levels are counted from the same method's conduction edge in the perfect cell, with its atoms at rest, so a positive one is in the band. The valence edge is that cell's highest filled level, and a level under it means that the holes would rather be in the band. Two charges' forms may lie at different places, and what is calculated from both then includes the energy of that move. The edges are from a 2×2×2 mesh through Γ. Electrons that spread over more than a quarter of the atoms are the band's, and give no value. Atoms' charges and spins, lengths and harmonic wavenumbers are r²SCAN's, the last with all but the defect's own atoms held. A free energy adds the ideal gases, those atoms' modes and an O₂'s spin states, less the chosen O's three modes for each O of the film that those atoms include or replace, and no other change in the film's vibrations or edges. To see whether the glass itself had relaxed, each of r²SCAN's forms was undone and relaxed, which can miss a gain. A form one hop away wasn't, and may include one. It's the end of a hop that was recorded, and others may end lower. In, Ga and Zn count as bonded to O, F or N within 2.65, 2.35 and 2.5 Å, and to Cl within 0.35 more. Two anions are bonded within 2.1 Å, or 2.3 with Cl. A metal's count of O leaves out an added O₂. Its bond to O is broken or made if it passes that length by 0.15 Å on both sides. Coordinates are in Å from the middle of the defect's anions, or from the O that has most of a lone hole, as are a form's distances to the chosen site and to other forms. The film's change leaves out any atom that is added or taken out, with its bonds.", "film's_making": "The film is modelled by 8 cubic, periodic and stoichiometric cells of 154 atoms, with no surface and no hydrogen of their own. A learned potential cooled each from a melt, at 10 K/ps from 1,900 to 700 K, at no pressure. r²SCAN relaxed the cells to zero pressure, though a cube keeps a shear stress of about 1 GPa, and aged them: it put a vacancy (neutral, and +2) or a proton at each O, or a hydride beside each metal atom, relaxed, undid that and relaxed again, and kept any form that was over 0.04 eV lower with no O–O or metal–metal bond. A wider search can still find lower ones. A sputtered or ALD film isn't made so, and its structure may differ.", "known_errors": "At 30 sites of ten such defects in three compositions, r²SCAN's search was repeated with up to twice the starts and other random shakes. Of their 55 forms, 51 kept their energy within 0.05 eV. The other four differed by 0.3 to 0.5 eV (20 to 35% of r²SCAN's mean gap), two each way, so a search can miss a lower form. The two that fell were among the five traps beside F or Cl, so the level (+1/−1) may well be too high, there by 0.15 eV. In cells four times as large, relaxed again in r²SCAN at the lower cutoff and with no new search, 55 formation energies moved by 0.13 eV, and 39 levels by 0.12 (root mean squares; both about 9% of that gap). Those of charged added O, of two holes and of two trapped electrons moved by up to 0.5. At the same structures, 16 r²SCAN levels differed in VASP by 0.04 eV, and 47 formation energies by 0.08 (root mean squares; 3 and 6% of that gap). From each method's conduction edge, 27 two-electron levels of added O, and of N, F or Cl in an O's place, lay on average 0.60 eV higher in r²SCAN than in the RPA with G₀W₀'s edge, and 0.42 higher in HSE06 (20 and 14% of G₀W₀'s gap). DD-PBE0's and HISS's differed from the RPA's by 2 and 4% of it (root mean squares).", "lab_check": "No energy or level of this defect in an amorphous film was compared with a measurement, so those and their trends with composition are unchecked. In crystals, the enthalpies of making ZnF₂ and GaF₃ from their metals' oxides and F₂, with O₂ given off, were compared with measured ones, at 298 K and with r²SCAN's harmonic modes. HSE06's were 2.5% off (0.05 eV for each F; a root mean square), within our bar of 0.2 eV, r²SCAN's and DD-PBE0's 3%, and HISS's 6%. In crystalline In₂O₃ and ZnO, r²SCAN's search found no form that traps further electrons. That agrees with measured films of In₂O₃ and (Mg,Zn)O, in which F is a shallow donor, though most of their F gives no carrier. HSE06's gap of amorphous InGaZnO₄ is 21% under measured ones, and DD-PBE0's and HISS's are 8 to 9% over.", "cell": {"atoms": "In7 Ga21 Zn42 O84", "side_Å": 12.43, "film's_density_g/cm³": 5.44}, "site": "cell 6, site 96 (In3Zn), an O that was chosen at random, apart from its cell's others", "that_O_in_the_perfect_film": {"its_metals_(and_how_many_O_each_has)": "In at 2.12 Å (5 O), Zn at 2.15 Å (5 O), In at 2.29 Å (6 O), In at 2.41 Å (6 O)", "Bader_charge_e": -1.3, "electron's_potential_energy_over_the_mean_at_O_eV": 0.44, "atoms_within_3.5_Å_of_it_xyz": "O 0.00 0.00 0.00; In 0.94 -1.11 1.55; Zn -2.12 0.28 0.27; In -0.28 0.50 -2.22; In 2.03 1.19 -0.52; O 0.39 2.51 -1.16; O -1.57 1.81 1.52; O -0.74 -2.40 1.42; O 1.82 0.10 -2.28; O 2.81 -0.25 0.88; In -0.91 -2.81 -0.63; O -0.92 -1.63 -2.45; O -2.37 0.77 -1.91; O -2.70 -1.63 -0.35; Zn -0.71 3.12 0.36"}, "cell's_gap_eV": {"r²SCAN": 1.45, "HSE06": 2.62, "DD-PBE0": 3.69, "HISS": 3.51, "HSE06, relaxed": 2.67}, "calculated_static_permittivity_in_the_correction": 11.7, "charges": [{"charge": "+1", "starting_structures": "26", "it_is": "a fluoride ion", "its_anions": [{"atom": "F", "its_metals_(and_how_many_O_each_has)": "In at 2.19 Å (4 O), In at 2.42 Å (5 O), In at 2.53 Å (5 O)", "Bader_charge_e": -0.81}], "from_the_chosen_site_Å": 0.19, "film's_change": {"furthest_move": "In by 0.64 Å", "move_over_0.5_Å": "1 In", "bonds_broken": "1 In–O", "bonds_made": "1 In–O"}, "atoms_within_3.5_Å_xyz": "F 0.00 0.00 0.00; In 0.91 -1.15 1.63; In 2.00 1.20 -0.66; In -0.47 0.65 -2.40; Zn -2.56 0.35 0.14; O 0.24 2.47 -1.22; O 2.64 -0.24 0.82; O -0.82 -2.30 1.34; O -1.75 1.74 1.33; O 1.58 0.13 -2.36; In -1.02 -2.78 -0.69; O -1.04 -1.52 -2.49; O -2.84 -1.57 -0.40; O -2.52 0.81 -1.94; Zn -0.90 3.15 0.27", "its_own_atoms'_wavenumbers_cm⁻¹": [315, 227, 168], "formation_energy_eV": {"r²SCAN": -1.39, "HSE06": -1.15, "DD-PBE0": -0.72, "HISS": -0.81, "HSE06, relaxed": -1.13}, "of_which_the_images'_correction_in_r²SCAN_eV": 0.12, "to_add_for_a_free_energy_eV": {"against": "1 bar of F₂ and 0.2 bar of O₂", "100 °C": -0.06, "250 °C": -0.08, "400 °C": -0.11}}, {"charge": "−1", "starting_structures": "47, of which 35 shared their charge with a band, or had no bond to hold it", "it_is": "a fluoride ion, with two electrons trapped near it", "its_anions": [{"atom": "F", "its_metals_(and_how_many_O_each_has)": "In at 2.32 Å (5 O), In at 2.34 Å (3 O), Zn at 2.40 Å (4 O), In at 2.49 Å (5 O)", "Bader_charge_e": -0.83}], "trapped_electrons": {"of_the_highest_filled_level": "In with 3 O has 23% (and gains 0.72 e), In with 5 O has 11% (and gains 0.34 e)", "closest_of_those_metals": "In–In at 2.77 Å, against 3.33 in the perfect film"}, "from_the_chosen_site_Å": 0.2, "film's_change": {"furthest_move": "O by 1.88 Å", "move_over_0.5_Å": "3 O", "bonds_broken": "1 In–O and 1 Zn–O", "bonds_made": "3 Ga–O"}, "atoms_within_3.5_Å_xyz": "F 0.00 0.00 0.00; In -0.33 0.66 -2.20; In 0.88 -0.87 1.98; Zn -2.33 0.40 0.41; In 2.08 1.30 -0.42; O 0.33 2.53 -0.97; O 1.78 0.23 -2.16; O -0.76 -2.23 1.55; O -0.93 -1.52 -2.27; O -1.58 1.84 1.60; O 2.75 -0.15 0.98; In -0.95 -2.76 -0.45; O -2.37 0.87 -1.70; O -2.72 -1.50 -0.19; Zn -0.76 3.23 0.54", "its_own_atoms'_wavenumbers_cm⁻¹": [301, 197, 184], "trapped_electrons'_Kohn–Sham_level_from_the_conduction_edge_eV": {"r²SCAN": -0.72, "HSE06": -1.44, "DD-PBE0": -2.4, "HISS": -2.03, "HSE06, relaxed": -1.46}, "formation_energy_eV": {"r²SCAN": -0.28, "HSE06": -0.56, "DD-PBE0": -1.01, "HISS": -0.86, "HSE06, relaxed": -0.58}, "of_which_the_images'_correction_in_r²SCAN_eV": 0.06, "to_add_for_a_free_energy_eV": {"against": "1 bar of F₂ and 0.2 bar of O₂", "100 °C": -0.06}}], "between_the_charges'_forms_in_r²SCAN_Å": {"+1 and −1": 0.3}, "levels_from_the_conduction_edge_eV": {"(+1/−1)": {"r²SCAN": 0.55, "HSE06": 0.3, "DD-PBE0": -0.15, "HISS": -0.02, "HSE06, relaxed": 0.28}}, "stablest_of_these_charges_at_the_conduction_edge,_before_any_hop": {"r²SCAN": "+1", "HSE06": "+1", "DD-PBE0": "−1", "HISS": "−1", "HSE06, relaxed": "+1"}, "those_methods_agree_on_it": false, "formation_energy_of_this_site's_bare_vacancy,_before_any_settling_elsewhere,_by_charge_eV": {"+2": {"r²SCAN": 2.96, "HSE06": 3.18, "DD-PBE0": 4.08, "HISS": 3.93, "HSE06, relaxed": 3.22}, "0": {"r²SCAN": 3.38, "HSE06": 3.14, "DD-PBE0": 3.24, "HISS": 3.62, "HSE06, relaxed": 3.14}}, "energy_of_filling_it_from_½F₂,_with_electrons_at_the_conduction_edge_eV": {"from charge 0 to +1": {"r²SCAN": -4.77, "HSE06": -4.3, "DD-PBE0": -3.96, "HISS": -4.43, "HSE06, relaxed": -4.27}, "from charge +2 to +1": {"r²SCAN": -4.35, "HSE06": -4.33, "DD-PBE0": -4.79, "HISS": -4.74, "HSE06, relaxed": -4.35}}, "if_it_parts_into_that_vacancy_and_a_distant_ion": {"added_ions_compared_in_this_cell": 2, "formation_energy_of_the_lowest_at_−1_eV": {"r²SCAN": -3.47, "HSE06": -3.47, "DD-PBE0": -3.99, "HISS": -4.14, "HSE06, relaxed": -3.49}, "its_sum_with_the_neutral_vacancy's_eV": {"r²SCAN": -0.08, "HSE06": -0.33, "DD-PBE0": -0.75, "HISS": -0.52, "HSE06, relaxed": -0.35}, "that_sum_over_the_searched_form_at_−1_eV": {"r²SCAN": 0.19, "HSE06": 0.23, "DD-PBE0": 0.27, "HISS": 0.34, "HSE06, relaxed": 0.22}, "level_(+1/−1)_with_that_sum,_from_the_conduction_edge_eV": {"r²SCAN": 0.65, "HSE06": 0.41, "DD-PBE0": -0.01, "HISS": 0.14, "HSE06, relaxed": 0.39}, "note": "The bare vacancy is shallow in r²SCAN, so the band may take its electrons."}, "repeats": [{"method": "r²SCAN in VASP 6.6.1, with its usual PAW potentials (In_d, Ga_d, Zn, O and F), at 600 eV and at the same k-point and structures. Where a filled level lies within 0.5 eV of the conduction edge, the lower of a singlet and a triplet is taken. A charged cell's PBEsol start warns of BRMIX, as it begins from neutral atoms. The gases, the alignment, the gap and the edge are VASP's own, the last two from a run at Γ alone.", "cell's_gap_eV": 1.42, "formation_energy_by_charge_eV": {"+1": -1.33, "−1": -0.23}, "level_(+1/−1)_from_the_conduction_edge_eV": 0.55}], "notes": ["In r²SCAN, HSE06 and relaxed HSE06 it's a shallow donor here, unless the ion can leave its site behind, and this form at −1 is at most metastable."], "note_on_the_runs": "A run of rough relaxations has up to four, with the time of all and the steps of the longest.", "run_times": ["rough r²SCAN relaxations of a search, in our DFT code, 24 runs (154 atoms): 78 to 1,091 s each on 4 vCPUs (AMD EPYC, Intel Xeon).", "relaxations with a learned potential, and not DFT (154 atoms): 6 s on one shared H100.", "r²SCAN relaxation and single point, in our DFT code, 5 runs (154 atoms): 198 to 415 s each on 8 vCPUs (AMD EPYC, AMD EPYC 9755).", "single points in HSE06, DD-PBE0, HISS, with the search for lower states, in our DFT code, 2 runs (154 atoms): 42 to 49 s each on one H100.", "HSE06 relaxation and single point, in our DFT code, 2 runs (154 atoms): 27 to 32 s each on one H100.", "r²SCAN force constants by finite differences, in our DFT code, 3 runs (154 atoms): 198 to 296 s each on 8 vCPUs (AMD EPYC, AMD EPYC 9755).", "the molecule F₂ in each method, with its modes, in our DFT code (2 atoms): 238 s on 8 vCPUs (AMD EPYC 9755).", "the molecule O₂ in each method, in our DFT code (2 atoms): 270 s on 8 vCPUs (AMD EPYC).", "rough r²SCAN relaxations of a search, in our DFT code (154 atoms): 48 s on 8 vCPUs (AMD EPYC).", "single points in HSE06, DD-PBE0, HISS, with the search for lower states, in our DFT code (154 atoms): 46 s on one H200.", "HSE06 relaxation and single point, in our DFT code (154 atoms): 23 s on one H200.", "single points in r²SCAN, HSE06, DD-PBE0, HISS, with the search for lower states, in our DFT code (154 atoms): 112 s on one H200.", "single points in HSE06, with the search for lower states, in our DFT code (154 atoms): 38 s on one H200."]}